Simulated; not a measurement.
{"formula": "ScAg2", "space_group": "I4/mmm", "property": "relaxed structure and ground state", "method": {"name": "PBE0", "program": "dft", "in_general": "The crystal is relaxed with density functional theory in a plane-wave PAW code, using PBE0, a hybrid functional with a quarter of exact exchange, with spin. DFT starts from a learned potential's guess (PET-MAD or PET-OMat) where that lies near the starting structure, and from the starting structure too where the guess goes far. A few collinear magnetic orders are tried wherever a moment survives, and the relaxation keeps the starting symmetry unless such an order lowers it. All this is at 0 K, for perfectly ordered crystals, without zero-point energy, spin–orbit coupling, a Hubbard U or long-range dispersion forces. Here r²SCAN relaxes each crystal first and searches its magnetic orders. PBE0 then relaxes it again on a coarser k-mesh, and its energy is corrected to the usual mesh by the change that r²SCAN shows between the two. In HSE06, where we tested it, that leaves an error of about 2 meV per atom in an insulator, and up to 20 in a metal. Where both functionals give a crystal no moments and a gap of over 0.15 eV, and r²SCAN shows that the coarser mesh displaces its structure, that is corrected in the same way."}, "notes": ["PBE0 began from r²SCAN's result, and ran on a coarser k-mesh. Its energy is corrected to the usual mesh by the change that r²SCAN shows between the two, which in a metal leaves it uncertain by 5 to 20 meV per atom."], "values": {"volume_Å3_per_atom": 18.78, "density_g_per_cm3": 7.68, "formation_energy_eV_per_atom": -0.296, "band_gap_eV": 0.0, "magnetic_order": "none"}, "structure": {"cell": {"a": 3.543, "c": 8.978}, "sites": [["Sc", "2a", 0, 0, 0], ["Ag", "4e", 0, 0, 0.333]], "relaxed_in": "PBE0", "starting_structure": "a calculated one from the Materials Project", "before_relaxation": {"space_group": "I4/mmm", "cell": {"a": 3.538, "c": 8.926}, "sites": [["Sc", "2a", 0, 0, 0], ["Ag", "4e", 0, 0, 0.3334]]}}, "notes_on_the_results": {"notes": ["Relaxed ScAg₂: space group I4/mmm, 3 atoms in the primitive cell, 18.78 Å³ per atom, 7.68 g/cm³", "Neighbours: Sc has 10 Ag (8 at 2.92 and 2 at 2.99 Å) and 4 Sc at 3.54 Å. Ag has 5 Ag (4 at 2.92 and 1 at 3.00 Å) and 5 Sc (4 at 2.92 and 1 at 2.99 Å).", "Formation energy: −0.296 eV per atom, from hcp Sc (space group P6_3/mmc, ferromagnetic in the lowest state that our search found in PBE0, unlike the real metal) and fcc Ag (space group Fm-3m).", "Magnetism: no moments. No lower state with moments came from a search in r²SCAN.", "r²SCAN had relaxed the crystal to 18.55 Å³ per atom.", "Band gap (PBE0): none, so it is a metal."]}, "run_times": {"this_calculation": ["r²SCAN single point, 10 runs: from 6 s (3 atoms, 147 k-points, spin-polarised) to 24 s (3 atoms, 4,000 k-points) on 4 vCPUs, summing to 1.7 min.", "r²SCAN relaxation (3 atoms, 864 k-points, 6 steps): 8 s on 4 vCPUs (AMD EPYC).", "r²SCAN relaxation (3 atoms, 4,000 k-points, 5 steps): 8 s on 16 vCPUs (AMD EPYC).", "PBE0 relaxation (3 atoms, 512 k-points, 5 steps): 42 min on 16 vCPUs (AMD EPYC).", "Together these used 11 vCPU-hours."]}}